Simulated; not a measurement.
{"formula": "PbHgTc2O8", "space_group": "R-3m", "property": "orbital make-up of the electronic states", "method": {"name": "r²SCAN, with Löwdin's projections of the states", "program": "our DFT code", "known_error": "In our tests on 61 crystals, our DFT code and VASP agreed within 0.05 eV on a centre and 1 point on a share nine times in ten, but another choice of orbitals often changes a share by 10 to 60% of itself, and typically moves a centre by 0.1 eV, or by 0.3 for an early metal's d and 0.7 for a metal's p."}, "notes": ["Our DFT code projects the states on free atoms' orbitals, made orthogonal by Löwdin's method, and our own script averages over energy, so counts and shares are approximate.", "A shell's centre is the mean energy of the middle 80% of its filled states, over all its element's atoms, and its marks are the means around their 10% and 90% points. Its count includes its share of the bonds, so a formally empty shell has one too.", "What a shell has below the lowest energy that is counted, as in the 2s bands of N, O and F, is left out, so its count can be short.", "Energies are from the valence-band top, and states are counted down to −12 eV, or −17 for Pb 6s and Hg 5d. A shell may have gaps between its marks, so its centre is a mean and needn't be a level. Weight in a distant band can pull a mark far out, and the centre too.", "The shares of the highest filled and the lowest empty state are means over any states that are degenerate with them. Those within 0.3 eV can differ, since a flatter band nearby can outweigh that state.", "These states are calculated without spin–orbit coupling, which would split Hg 5d and Pb 6p.", "The remaining notes are on the crystal's structure and ground state.", "With spin–orbit coupling a gap in r²SCAN is usually too narrow, so it needn't be nearer the real one than the gap without."], "caution": "Some of these results are doubtful; see the notes after them.", "structure": {"cell": {"a": 6.134, "c": 21.549}, "sites": [["Pb", "3a", 0, 0, 0], ["Hg", "3b", 0, 0, 0.5], ["Tc", "6c", 0, 0, 0.2781], ["O", "6c", 0, 0, 0.357], ["O", "18h", 0.1549, 0.8451, 0.7458]], "relaxed_in": "r²SCAN", "starting_structure": "a calculated one from the Alexandria database"}, "values": {"filled_shells": {"Pb 6s": {"electrons_per_atom": 1.9, "centre_eV": -6.81, "lower_mark_eV": -8.7, "upper_mark_eV": -2.0}, "Pb 6p": {"electrons_per_atom": 0.7, "centre_eV": -5.21, "lower_mark_eV": -6.9, "upper_mark_eV": -2.9}, "Hg 5d": {"electrons_per_atom": 10.0, "centre_eV": -3.75, "lower_mark_eV": -3.9, "upper_mark_eV": -3.4}, "Tc 4d": {"electrons_per_atom": 4.2, "centre_eV": -6.33, "lower_mark_eV": -6.9, "upper_mark_eV": -5.6}, "O 2p": {"electrons_per_atom": 4.6, "centre_eV": -4.03, "lower_mark_eV": -6.5, "upper_mark_eV": -2.6}}, "shares_within_0.3_eV_of_the_valence_band_top_percent": {"O 2p": 4, "Tc 4d": 4, "Pb 6p": 1, "the rest": 90}, "shares_within_0.3_eV_of_the_conduction_band_bottom_percent": {"Tc 4d": 48, "O 2p": 32, "Pb 6p": 16, "the rest": 3}, "shares_of_the_highest_filled_state_percent": {"O 2p": 12, "Pb 6s": 3, "the rest": 85}, "shares_of_the_lowest_empty_state_percent": {"Tc 4d": 49, "O 2p": 28, "Pb 6p": 20, "the rest": 3}}, "ground_state": {"method": "r²SCAN", "program": "our DFT code", "energy_above_hull_meV_per_atom": 83, "magnetic_order": "none"}, "notes_on_the_results": {"notes": ["The rest of the states lies in shells that aren't named, such as most elements' outer s, or in no orbital, as between the atoms. At the valence-band top it is so large that the named shells are a poor description. Most metals' empty p shells aren't projected on, so their neighbours' counts and shares take in part of that weight.", "The remaining notes are on the crystal's structure and ground state.", "The crystal's relaxation began in space group C2/m with 12 atoms in the primitive cell, and ended within 0.03 Å of the higher symmetry of space group R-3m.", "Started from a learned potential's guess instead, DFT relaxes the crystal into another form, with space group C2/m and 22.47 Å³ per atom, which is 28 meV per atom lower, and which the energy above the hull doesn't count.", "At its size, the gap in r²SCAN is typically 20 to 40% too narrow, by our tests, and can be under half the real one."]}, "run_times": {"this_property": ["Our DFT code, r²SCAN single point with density of states (12 atoms, 6×6×6 k-mesh, 12×12×12 k-mesh for the density of states): 71 s on 16 vCPUs (Intel Xeon)."]}}